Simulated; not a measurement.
{"formula": "Hf5MnZn4", "space_group": "P4/mmm", "property": "Bader charges", "method": {"name": "r²SCAN, with Bader's analysis of the density", "program": "our DFT code", "known_error": "In our tests on over 100 crystals, our DFT code's and VASP's mean charges of an element differed by 0.01 e in the median, and by about 0.3 e at most, in perchlorates, where our DFT code's match a calculation with all the electrons."}, "notes": ["Sites are numbered by element in the order of the structure's list, and are given only where an element's atoms differ by 0.05 e or more.", "A Bader charge is not an oxidation state: in a salt it's usually smaller, and in an alloy it also counts how the atoms share the space.", "Our own script averages the atoms' charges, and gives any maximum of the density on a bond between two like atoms of a non-metal or metalloid to those atoms.", "Electrons between the atoms, as in an electride, count as an atom's unless the density has a maximum there.", "The values leave out spin–orbit coupling."], "structure": {"cell": {"a": 3.244, "c": 16.403}, "sites": [["Hf", "1a", 0, 0, 0], ["Hf", "2g", 0, 0, 0.2037], ["Hf", "2g", 0, 0, 0.4089], ["Mn", "1d", 0.5, 0.5, 0.5], ["Zn", "2h", 0.5, 0.5, 0.1014], ["Zn", "2h", 0.5, 0.5, 0.3052]], "relaxed_in": "r²SCAN", "starting_structure": "a calculated one from the Open Quantum Materials Database"}, "values": {"mean_charges_e": {"Hf": 1.12, "Mn": -1.28, "Zn": -1.08}, "charges_of_unlike_sites_e": {"Hf1": 1.07, "Hf2": 1.09, "Hf3": 1.17}, "mean_basin_volumes_Å3": {"Hf": 16.0, "Mn": 17.9, "Zn": 18.7}}, "ground_state": {"method": "r²SCAN", "program": "our DFT code", "energy_above_hull_meV_per_atom": 19, "magnetic_order": "none"}, "run_times": {"this_property": ["Our DFT code, r²SCAN single point with Bader charges (10 atoms, 484 k-points): 40 s on 4 vCPUs (AMD EPYC)."]}}